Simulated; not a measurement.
{"material": "ScGa₃ on Ge(111)", "family": "metallic compounds on silicon and germanium", "design": {"semiconductor": "Ge", "face": "(111)", "contact": "ScGa3"}, "name": "ScGa₃ on Ge(111)", "semiconductor": "Ge", "semiconductor_face": "(111)", "contact": "ScGa3", "contact_structure": "relaxed from COD 1523115", "contact_space_group": "Pm-3m", "spin": "none, so any magnetic order is left out", "terminating_element": null, "segregated_element": null, "method": "Periodic cells of alternating semiconductor and contact, each with two interfaces and its own orientation of the contact, which takes the strain. The learned potential PET-MAD chose each cell's endings and arrangement. Our DFT code then relaxed all but the semiconductor's middle in r²SCAN (PAW, 480 eV). A barrier joins r²SCAN's Fermi level to the bulk's HSE06 band edges through the electrostatic potential in that middle, with spin–orbit coupling in the valence edge. It and the interface energy are means of the cell's two interfaces. The interface energy is against the bulk semiconductor and the strained contact, whose strain energy is the learned potential's, at the chemical potentials given, which are in the middle of any range that is left free, and against the pure element for any added atoms. That with no reservoir has each cell at the potentials that favour it least, of those that the two crystals allow. A relaxation has settled once its forces are under 0.12 eV/Å and the next step promises under 0.03 eV, or once they are under 0.35 eV/Å and two steps have gained under 0.03 eV.", "check_against_measurements": {"summary": "This method failed its comparison with measurements on such contacts. Against published barriers of 12 compound contacts on Si and Ge, half of them sputtered nitrides and most with one reading, it was 0.30 eV off (root mean square). The difference between two contacts was 0.36 eV off, which is worse than the 0.26 eV of predicting none, and had the right sign in only 7 of 18 pairs that differ by 0.2 eV or more. Three of the nitrides, including the worst miss, had an amorphous layer at the interface, which the calculation lacks, but it fails without them too. SiGe and interface energies are unchecked. So these values are this method's, and aren't known to be a real contact's.", "properties": {}}, "known_limit": "In the comparison with measurements, six of the seven contacts on Ge whose electron barriers were calculated under 0.35 eV measure 0.49 to 0.60 eV. So a low calculated electron barrier on Ge, or a high one for holes, is probably not a real contact's.", "notes": ["every interface is clean and at 0 K; the search lets the outer 3 to 4 Å of each crystal mix, which for a reactive metal can take up most or all of the contact, as that may be only 11 Å thick", "the search is short and can miss the lowest arrangement, and the barriers have no image lowering or band bending", "the k-mesh is shifted to leave out the zone's centre, so states at a band's very edge aren't sampled; a negative barrier means that the Fermi level lies in the band, and its size is rough", "VASP supplied the band edges' small steps from the k-mesh to the true extrema, and the spin–orbit shift"], "electron_barrier_eV": 0.48, "hole_barrier_eV": 0.17, "hse06_band_gap_eV": 0.65, "interface_energy_J_per_m2": 0.57, "interface_energy_with_no_reservoir_J_per_m2": 0.94, "values_are": "means over the cells", "cells_without_a_result": 0, "barrier_standard_error_eV": 0.1, "barrier_standard_error_is": "from the 0.14 eV by which such a contact's cells usually scatter", "chemical_potentials_against_the_elements_eV": {"Ge": 0.0, "Sc": -1.04, "Ga": -0.35}, "cells": [{"contact_face": "(111)", "contact_strains_percent": [6.5, 6.5], "area_angstrom2": 97.6, "formula": "Ga52Ge111Sc21", "electron_barrier_eV": 0.49, "hole_barrier_eV": 0.16, "interface_energy_J_per_m2": 0.56, "rough_electron_barriers_at_the_semiconductors_upper_and_lower_faces_from_the_field_in_its_middle_eV": [0.42, 0.57], "k_mesh": [4, 4, 1], "largest_force_eV_per_angstrom": 0.036, "relaxation_settled": true, "thickest_mixed_layer_angstrom": 0.0, "contact_atoms": 73, "contact_atoms_over_3.6_angstrom_from_the_semiconductors": 49, "structure_from_the_learned_potential": {"lattice_angstrom": [[-2.007, 10.427, 0.0], [-8.027, -6.951, 0.0], [-2.147, 3.913, 40.024]], "species": ["Ga", "Ga", "Ga", "Ga", "Ga", "Sc", "Ga", "Ga", "Ga", "Ga", "Sc", "Sc", "Ga", "Ga", "Ga", "Sc", "Ga", "Sc", "Ga", "Ga", "Ga", "Ga", "Sc", "Sc", "Ge", "Ga", "Ge", "Ge", "Ge", "Ge", "Ge", "Ge", "Ge", "Ge", "Ge", "Ge", "Ge", "Ge", "Ge", "Ge", "Ge", "Ge", "Ge", "Ge", "Ge", "Ge", "Ge", "Ge", "Ge", "Ge", "Ge", "Ge", "Ge", "Ge", "Ge", "Ge", "Ge", "Ge", "Ge", "Ge", "Ge", "Ge", "Ge", "Ge", "Ge", "Ge", "Ge", "Ge", "Ge", "Ge", "Ge", "Ge", "Ge", "Ge", "Ge", "Ge", "Ge", "Ge", "Ge", "Ge", "Ge", "Ge", "Ge", "Ge", "Ge", "Ge", "Ge", "Ge", "Ge", "Ge", "Ge", "Ge", "Ge", "Ge", "Ge", "Ge", "Ge", "Ge", "Ge", "Ge", "Ge", "Ge", "Ge", "Ge", "Ge", "Ge", "Ge", "Ge", "Ge", "Ge", "Ge", "Ge", "Ge", "Ge", "Ge", "Ge", "Ge", "Ge", "Ge", "Ge", "Ge", "Ge", "Ge", "Ge", "Ge", "Ge", "Ge", "Ge", "Ge", "Ge", "Ge", "Ge", "Ge", "Ge", "Ge", "Ge", "Sc", "Sc", "Sc", "Sc", "Ga", "Ga", "Ga", "Ga", "Ga", "Sc", "Ga", "Ga", "Ga", "Sc", "Ga", "Sc", "Sc", "Ga", "Ga", "Ga", "Ga", "Ga", "Ga", "Ga", "Ga", "Ga", "Ga", "Sc", "Sc", "Sc", "Ga", "Ga", "Ga", "Ga", "Ga", "Ga", "Ga", "Ga", "Ga", "Sc", "Sc", "Sc", "Ga", "Ga", "Ga", "Ga", "Ga", "Ga"], "cartesian_positions_angstrom": [[-8.234, -2.653, -16.733], [-9.163, 2.553, -16.691], [-3.136, 3.707, -16.697], [-6.242, 3.215, -16.646], [-4.21, 0.879, -16.618], [-5.226, 6.043, -16.737], [-6.141, -4.986, -16.605], [-5.15, -1.94, -16.552], [-2.32, 6.583, -16.537], [-2.323, -1.562, -16.467], [-7.246, 0.257, -16.488], [-1.095, 1.377, -16.472], [-4.736, 4.298, -14.463], [-5.797, 1.751, -14.399], [-2.949, 2.064, -14.46], [-1.699, 4.712, -14.444], [-0.965, -0.662, -14.405], [-8.044, 3.669, -14.394], [-4.804, -3.777, -14.383], [-9.163, 0.821, -14.373], [-7.55, -4.221, -14.349], [-6.811, -1.645, -14.346], [-4.05, -0.616, -14.183], [-4.003, 7.022, -13.846], [-8.051, 2.237, -12.05], [-3.96, 2.247, -12.067], [-6.072, 5.805, -12.008], [-2.022, -1.157, -11.987], [-1.975, 5.861, -11.972], [-6.048, -1.23, -11.945], [-7.952, -4.62, -11.917], [-5.998, 3.43, -11.239], [-1.994, 3.476, -11.171], [-1.994, 10.408, -11.118], [-4.036, -0.02, -11.109], [-7.999, 0.004, -11.05], [-4.018, 6.932, -11.023], [-5.999, -3.483, -10.968], [-6.021, 3.479, -8.716], [-1.996, 3.487, -8.677], [-2.009, 10.433, -8.638], [-4.009, -0.009, -8.627], [-8.003, 0.009, -8.594], [-4.009, 6.944, -8.566], [-6.02, -3.49, -8.541], [-2.001, 1.174, -7.804], [-4.017, 4.601, -7.804], [-6.004, 1.185, -7.797], [-1.989, 8.124, -7.789], [-8.014, 4.605, -7.787], [-8.034, -2.314, -7.78], [-4.016, -2.316, -7.772], [-8.027, -2.317, -5.325], [-2.007, 8.11, -5.325], [-6.02, 1.158, -5.325], [-8.027, 4.634, -5.325], [-2.007, 1.158, -5.325], [-4.013, 4.634, -5.325], [-4.013, -2.317, -5.325], [-6.02, -1.158, -4.506], [-8.027, 2.317, -4.506], [-4.013, 2.317, -4.506], [-6.02, 5.793, -4.506], [-8.027, -4.634, -4.506], [-2.007, 5.793, -4.506], [-2.007, -1.158, -4.506], [-6.02, -1.158, -2.048], [-8.027, 2.317, -2.048], [-4.013, 2.317, -2.048], [-6.02, 5.793, -2.048], [-8.027, -4.634, -2.048], [-2.007, 5.793, -2.048], [-2.007, -1.158, -2.048], [-4.013, 0.0, -1.229], [-6.02, 3.476, -1.229], [-2.007, 3.476, -1.229], [-4.013, 6.951, -1.229], [-6.02, -3.476, -1.229], [-8.027, 0.0, -1.229], [-2.007, 10.427, -1.229], [-4.013, 0.0, 1.229], [-6.02, 3.476, 1.229], [-2.007, 3.476, 1.229], [-4.013, 6.951, 1.229], [-6.02, -3.476, 1.229], [-8.027, 0.0, 1.229], [0.0, 0.0, 1.229], [-2.007, 1.158, 2.048], [-4.013, 4.634, 2.048], [-8.027, -2.317, 2.048], [-2.007, 8.11, 2.048], [-4.013, -2.317, 2.048], [-6.02, 1.158, 2.048], [-8.027, 4.634, 2.048], [-2.007, 1.158, 4.506], [-4.013, 4.634, 4.506], [-8.027, -2.317, 4.506], [-2.007, 8.11, 4.506], [-4.013, -2.317, 4.506], [-6.02, 1.158, 4.506], [-8.027, 4.634, 4.506], [-8.027, -4.634, 5.325], [-2.007, 5.793, 5.325], [-6.02, -1.158, 5.325], [-8.027, 2.317, 5.325], [-2.007, -1.158, 5.325], [-4.013, 2.317, 5.325], [-6.02, 5.793, 5.325], [-8.029, 2.328, 7.773], [-6.044, 5.797, 7.786], [-2.003, 5.769, 7.788], [-2.028, -1.146, 7.792], [-6.025, -1.184, 7.792], [-4.002, 2.299, 7.797], [-8.025, -4.601, 7.804], [-4.015, 6.945, 8.567], [-6.016, 3.475, 8.569], [-8.029, 0.01, 8.576], [-8.034, -6.93, 8.589], [-4.043, -0.022, 8.643], [-2.011, 3.472, 8.677], [-6.018, -3.479, 8.712], [-6.067, 3.48, 11.004], [-4.031, 6.943, 11.018], [-8.03, 0.08, 11.027], [-0.032, 0.045, 11.049], [-4.041, -0.052, 11.115], [-2.013, 3.482, 11.174], [-6.059, -3.443, 11.239], [-6.023, 1.196, 11.946], [-2.007, 8.126, 11.952], [-4.086, 4.588, 11.974], [-2.063, 1.133, 12.002], [-8.066, -2.151, 12.069], [-8.023, 4.594, 12.066], [-3.975, -2.345, 12.138], [-3.736, 6.852, 13.844], [-0.386, -0.238, 13.888], [-8.354, 0.536, 14.227], [-5.017, -4.057, 14.351], [-5.643, 1.598, 14.399], [-6.82, -1.882, 14.442], [-4.902, 4.206, 14.418], [-1.585, 4.807, 14.458], [-7.592, 3.466, 14.452], [-2.781, 2.031, 14.512], [-3.169, -1.148, 14.463], [-7.981, -4.342, 14.649], [-2.496, 8.26, 16.222], [-5.269, -0.433, 16.46], [-3.364, -2.889, 16.482], [-3.387, 5.314, 16.706], [-7.316, -6.262, 16.727], [-2.199, 0.174, 16.61], [-8.332, -1.032, 16.644], [-7.436, 1.722, 16.682], [-6.426, 4.81, 16.687], [-6.375, -3.38, 16.746], [-4.331, 2.483, 16.769], [-1.451, 3.011, 16.835], [-3.979, 0.664, 18.862], [-1.952, 6.562, 18.841], [-6.059, -5.115, 18.96], [-8.039, -2.762, 18.958], [-6.064, 3.049, 18.922], [-1.966, -1.684, 18.813], [-6.952, 0.097, 18.844], [-5.009, 5.919, 18.935], [-1.009, 1.239, 18.966], [-4.955, -2.163, 18.817], [-3.042, 3.656, 19.011], [-9.054, 2.386, 18.915], [-6.632, -1.604, 21.084], [-4.716, 4.152, 21.268], [-0.678, -0.471, 21.161], [-2.742, 1.831, 21.206], [-8.61, 0.667, 21.168], [-4.701, -3.907, 21.12], [-1.734, 4.768, 21.161], [-7.752, 3.594, 21.2], [-3.621, -1.049, 21.099], [-7.697, -4.586, 21.172], [-5.671, 1.307, 21.125], [-3.648, 7.0, 21.148]]}, "structure_relaxed_in_r2scan": {"lattice_angstrom": [[-2.007, 10.427, 0.0], [-8.027, -6.951, 0.0], [-2.149, 3.92, 39.951]], "species": ["Ga", "Ga", "Ga", "Ga", "Ga", "Sc", "Ga", "Ga", "Ga", "Ga", "Sc", "Sc", "Ga", "Ga", "Ga", "Sc", "Ga", "Sc", "Ga", "Ga", "Ga", "Ga", "Sc", "Sc", "Ge", "Ga", "Ge", "Ge", "Ge", "Ge", "Ge", "Ge", "Ge", "Ge", "Ge", "Ge", "Ge", "Ge", "Ge", "Ge", "Ge", "Ge", "Ge", "Ge", "Ge", "Ge", "Ge", "Ge", "Ge", "Ge", "Ge", "Ge", "Ge", "Ge", "Ge", "Ge", "Ge", "Ge", "Ge", "Ge", "Ge", "Ge", "Ge", "Ge", "Ge", "Ge", "Ge", "Ge", "Ge", "Ge", "Ge", "Ge", "Ge", "Ge", "Ge", "Ge", "Ge", "Ge", "Ge", "Ge", "Ge", "Ge", "Ge", "Ge", "Ge", "Ge", "Ge", "Ge", "Ge", "Ge", "Ge", "Ge", "Ge", "Ge", "Ge", "Ge", "Ge", "Ge", "Ge", "Ge", "Ge", "Ge", "Ge", "Ge", "Ge", "Ge", "Ge", "Ge", "Ge", "Ge", "Ge", "Ge", "Ge", "Ge", "Ge", "Ge", "Ge", "Ge", "Ge", "Ge", "Ge", "Ge", "Ge", "Ge", "Ge", "Ge", "Ge", "Ge", "Ge", "Ge", "Ge", "Ge", "Ge", "Ge", "Ge", "Ge", "Sc", "Sc", "Sc", "Sc", "Ga", "Ga", "Ga", "Ga", "Ga", "Sc", "Ga", "Ga", "Ga", "Sc", "Ga", "Sc", "Sc", "Ga", "Ga", "Ga", "Ga", "Ga", "Ga", "Ga", "Ga", "Ga", "Ga", "Sc", "Sc", "Sc", "Ga", "Ga", "Ga", "Ga", "Ga", "Ga", "Ga", "Ga", "Ga", "Sc", "Sc", "Sc", "Ga", "Ga", "Ga", "Ga", "Ga", "Ga"], "cartesian_positions_angstrom": [[-8.202, -2.639, -16.699], [-9.172, 2.561, -16.622], [-3.157, 3.711, -16.658], [-6.215, 3.196, -16.613], [-4.226, 0.914, -16.575], [-5.184, 6.016, -16.706], [-6.146, -5.022, -16.592], [-5.136, -1.915, -16.515], [-2.31, 6.614, -16.476], [-2.292, -1.577, -16.414], [-7.282, 0.261, -16.491], [-1.105, 1.383, -16.452], [-4.708, 4.292, -14.396], [-5.812, 1.725, -14.349], [-2.944, 2.07, -14.43], [-1.699, 4.726, -14.43], [-0.954, -0.627, -14.371], [-7.951, 3.698, -14.347], [-4.774, -3.768, -14.393], [-9.15, 0.875, -14.319], [-7.544, -4.213, -14.351], [-6.803, -1.633, -14.327], [-4.047, -0.565, -14.113], [-3.981, 7.024, -13.832], [-8.071, 2.219, -12.022], [-3.979, 2.252, -12.059], [-6.093, 5.813, -11.996], [-2.038, -1.177, -11.977], [-2.017, 5.848, -11.954], [-6.067, -1.242, -11.917], [-7.958, -4.624, -11.912], [-6.012, 3.429, -11.229], [-2.003, 3.458, -11.158], [-2.011, 10.401, -11.11], [-4.052, -0.023, -11.097], [-8.028, -0.021, -11.035], [-4.039, 6.922, -11.002], [-6.008, -3.489, -10.957], [-6.029, 3.481, -8.704], [-1.997, 3.49, -8.662], [-2.017, 10.436, -8.628], [-4.019, -0.007, -8.613], [-8.016, 0.007, -8.586], [-4.022, 6.949, -8.55], [-6.032, -3.482, -8.535], [-2.006, 1.174, -7.809], [-4.019, 4.603, -7.808], [-6.014, 1.183, -7.8], [-1.996, 8.124, -7.791], [-8.019, 4.61, -7.791], [-8.038, -2.311, -7.776], [-4.024, -2.314, -7.774], [-8.027, -2.317, -5.325], [-2.007, 8.11, -5.325], [-6.02, 1.158, -5.325], [-8.027, 4.634, -5.325], [-2.007, 1.158, -5.325], [-4.013, 4.634, -5.325], [-4.013, -2.317, -5.325], [-6.02, -1.158, -4.506], [-8.027, 2.317, -4.506], [-4.013, 2.317, -4.506], [-6.02, 5.793, -4.506], [-8.027, -4.634, -4.506], [-2.007, 5.793, -4.506], [-2.007, -1.158, -4.506], [-6.02, -1.158, -2.048], [-8.027, 2.317, -2.048], [-4.013, 2.317, -2.048], [-6.02, 5.793, -2.048], [-8.027, -4.634, -2.048], [-2.007, 5.793, -2.048], [-2.007, -1.158, -2.048], [-4.013, 0.0, -1.229], [-6.02, 3.476, -1.229], [-2.007, 3.476, -1.229], [-4.013, 6.951, -1.229], [-6.02, -3.476, -1.229], [-8.027, 0.0, -1.229], [-2.007, 10.427, -1.229], [-4.013, 0.0, 1.229], [-6.02, 3.476, 1.229], [-2.007, 3.476, 1.229], [-4.013, 6.951, 1.229], [-6.02, -3.476, 1.229], [-8.027, 0.0, 1.229], [0.0, 0.0, 1.229], [-2.007, 1.158, 2.048], [-4.013, 4.634, 2.048], [-8.027, -2.317, 2.048], [-2.007, 8.11, 2.048], [-4.013, -2.317, 2.048], [-6.02, 1.158, 2.048], [-8.027, 4.634, 2.048], [-2.007, 1.158, 4.506], [-4.013, 4.634, 4.506], [-8.027, -2.317, 4.506], [-2.007, 8.11, 4.506], [-4.013, -2.317, 4.506], [-6.02, 1.158, 4.506], [-8.027, 4.634, 4.506], [-8.027, -4.634, 5.325], [-2.007, 5.793, 5.325], [-6.02, -1.158, 5.325], [-8.027, 2.317, 5.325], [-2.007, -1.158, 5.325], [-4.013, 2.317, 5.325], [-6.02, 5.793, 5.325], [-8.028, 2.323, 7.773], [-6.041, 5.79, 7.791], [-2.002, 5.77, 7.788], [-2.029, -1.153, 7.795], [-6.021, -1.181, 7.796], [-4.007, 2.297, 7.798], [-8.025, -4.612, 7.802], [-4.01, 6.938, 8.564], [-6.018, 3.466, 8.574], [-8.025, 0.007, 8.571], [-8.03, -6.944, 8.576], [-4.037, -0.023, 8.647], [-2.007, 3.467, 8.652], [-6.019, -3.484, 8.688], [-6.076, 3.48, 11.005], [-4.036, 6.95, 11.012], [-8.025, 0.071, 11.029], [-0.018, 0.041, 11.034], [-4.026, -0.039, 11.12], [-2.013, 3.498, 11.143], [-6.065, -3.438, 11.216], [-6.019, 1.196, 11.944], [-2.008, 8.121, 11.948], [-4.091, 4.592, 11.959], [-2.029, 1.152, 11.987], [-8.072, -2.162, 12.079], [-8.019, 4.592, 12.078], [-3.968, -2.345, 12.128], [-3.745, 6.865, 13.853], [-0.407, -0.251, 13.877], [-8.385, 0.531, 14.211], [-5.036, -4.038, 14.329], [-5.644, 1.613, 14.405], [-6.773, -1.845, 14.435], [-4.827, 4.202, 14.415], [-1.632, 4.808, 14.412], [-7.612, 3.468, 14.465], [-2.77, 1.997, 14.512], [-3.225, -1.148, 14.444], [-7.977, -4.342, 14.569], [-2.49, 8.223, 16.214], [-5.245, -0.441, 16.505], [-3.315, -2.879, 16.458], [-3.385, 5.288, 16.721], [-7.366, -6.212, 16.707], [-2.202, 0.118, 16.594], [-8.333, -1.07, 16.609], [-7.43, 1.734, 16.664], [-6.455, 4.816, 16.664], [-6.384, -3.347, 16.722], [-4.312, 2.454, 16.777], [-1.418, 3.03, 16.804], [-3.95, 0.66, 18.875], [-1.959, 6.56, 18.835], [-6.072, -5.098, 18.922], [-8.04, -2.748, 18.946], [-6.067, 3.051, 18.896], [-1.948, -1.701, 18.805], [-6.928, 0.089, 18.846], [-5.032, 5.929, 18.889], [-1.045, 1.277, 18.929], [-4.936, -2.187, 18.809], [-3.031, 3.65, 19.0], [-9.07, 2.413, 18.879], [-6.638, -1.627, 21.088], [-4.72, 4.131, 21.236], [-0.695, -0.448, 21.124], [-2.721, 1.839, 21.201], [-8.588, 0.697, 21.129], [-4.696, -3.923, 21.085], [-1.7, 4.764, 21.152], [-7.759, 3.622, 21.155], [-3.592, -1.065, 21.086], [-7.694, -4.568, 21.149], [-5.664, 1.287, 21.105], [-3.646, 6.981, 21.126]]}}, {"contact_face": "(111)", "contact_strains_percent": [6.5, 6.5], "area_angstrom2": 97.6, "formula": "Ga51Ge112Sc22", "electron_barrier_eV": 0.47, "hole_barrier_eV": 0.18, "interface_energy_J_per_m2": 0.58, "rough_electron_barriers_at_the_semiconductors_upper_and_lower_faces_from_the_field_in_its_middle_eV": [0.39, 0.55], "k_mesh": [4, 4, 1], "largest_force_eV_per_angstrom": 0.058, "relaxation_settled": true, "thickest_mixed_layer_angstrom": 0.0, "contact_atoms": 73, "contact_atoms_over_3.6_angstrom_from_the_semiconductors": 48, "structure_from_the_learned_potential": {"lattice_angstrom": [[-2.007, 10.427, 0.0], [-8.027, -6.951, 0.0], [-2.83, 0.093, 40.346]], "species": ["Ga", "Ga", "Ga", "Ga", "Ga", "Ga", "Ga", "Sc", "Ga", "Ga", "Sc", "Sc", "Ga", "Ga", "Ga", "Ga", "Sc", "Ga", "Sc", "Sc", "Ga", "Ga", "Ga", "Sc", "Sc", "Ge", "Ge", "Ge", "Ge", "Ge", "Ge", "Ge", "Ge", "Ge", "Ge", "Ge", "Ge", "Ge", "Ge", "Ge", "Ge", "Ge", "Ge", "Ge", "Ge", "Ge", "Ge", "Ge", "Ge", "Ge", "Ge", "Ge", "Ge", "Ge", "Ge", "Ge", "Ge", "Ge", "Ge", "Ge", "Ge", "Ge", "Ge", "Ge", "Ge", "Ge", "Ge", "Ge", "Ge", "Ge", "Ge", "Ge", "Ge", "Ge", "Ge", "Ge", "Ge", "Ge", "Ge", "Ge", "Ge", "Ge", "Ge", "Ge", "Ge", "Ge", "Ge", "Ge", "Ge", "Ge", "Ge", "Ge", "Ge", "Ge", "Ge", "Ge", "Ge", "Ge", "Ge", "Ge", "Ge", "Ge", "Ge", "Ge", "Ge", "Ge", "Ge", "Ge", "Ge", "Ge", "Ge", "Ge", "Ge", "Ge", "Ge", "Ge", "Ge", "Ge", "Ge", "Ge", "Ge", "Ge", "Ge", "Ge", "Ge", "Ge", "Ge", "Ge", "Ge", "Ge", "Ge", "Ge", "Ge", "Ge", "Ge", "Ge", "Ge", "Sc", "Sc", "Sc", "Sc", "Ga", "Ga", "Ga", "Ga", "Ga", "Sc", "Ga", "Ga", "Ga", "Sc", "Ga", "Ga", "Sc", "Sc", "Ga", "Ga", "Ga", "Ga", "Ga", "Ga", "Ga", "Ga", "Ga", "Ga", "Ga", "Ga", "Sc", "Sc", "Sc", "Ga", "Ga", "Ga", "Ga", "Ga", "Ga", "Ga", "Ga", "Ga", "Sc", "Sc", "Sc", "Ga", "Ga", "Ga"], "cartesian_positions_angstrom": [[-6.246, -4.523, -17.082], [-3.134, 4.344, -17.035], [-5.158, -1.42, -17.024], [-7.11, 0.757, -16.982], [-1.114, 1.724, -16.865], [-2.179, 7.114, -16.959], [-9.127, 3.19, -16.911], [-2.089, -1.026, -17.012], [-5.015, 6.544, -16.834], [-4.098, 1.207, -16.724], [-8.17, -2.136, -16.746], [-6.121, 3.692, -16.682], [-1.815, 3.28, -14.964], [-6.026, -2.886, -14.961], [-8.7, 0.052, -14.758], [-3.528, -2.046, -14.74], [-7.254, -5.452, -14.671], [-2.424, 9.005, -14.634], [-3.3, 5.788, -14.634], [-5.779, 0.022, -14.638], [-4.365, 2.782, -14.565], [-6.28, 5.662, -14.522], [-7.636, 2.461, -14.528], [-2.44, 0.573, -14.112], [-8.108, -2.282, -13.203], [-1.939, -1.234, -12.066], [-8.072, -4.762, -12.022], [-5.964, -1.128, -12.02], [-4.048, 2.288, -12.043], [-6.021, 5.742, -12.029], [-7.977, 2.357, -12.017], [-2.127, 5.84, -11.988], [-6.029, -3.512, -11.136], [-8.041, 0.027, -11.113], [-2.042, 3.447, -11.109], [-3.959, -0.032, -11.111], [-6.003, 3.462, -11.07], [-10.014, 3.408, -11.044], [-4.086, 6.954, -11.071], [-6.021, -3.469, -8.648], [-8.033, -0.002, -8.632], [-1.993, 3.466, -8.628], [-3.996, 0.007, -8.628], [-5.999, 3.472, -8.609], [-10.01, 3.475, -8.587], [-4.017, 6.959, -8.603], [-8.021, -2.317, -7.798], [-4.021, -2.31, -7.792], [-6.018, 1.152, -7.795], [-8.005, 4.646, -7.789], [-1.992, 1.157, -7.784], [-3.995, 4.632, -7.79], [-2.0, 8.11, -7.782], [-8.027, -2.317, -5.325], [-2.007, 8.11, -5.325], [-6.02, 1.158, -5.325], [-8.027, 4.634, -5.325], [-2.007, 1.158, -5.325], [-4.013, 4.634, -5.325], [-4.013, -2.317, -5.325], [-6.02, -1.158, -4.506], [-8.027, 2.317, -4.506], [-4.013, 2.317, -4.506], [-6.02, 5.793, -4.506], [-8.027, -4.634, -4.506], [-2.007, 5.793, -4.506], [-2.007, -1.158, -4.506], [-6.02, -1.158, -2.048], [-8.027, 2.317, -2.048], [-4.013, 2.317, -2.048], [-6.02, 5.793, -2.048], [-8.027, -4.634, -2.048], [-2.007, 5.793, -2.048], [-2.007, -1.158, -2.048], [-4.013, 0.0, -1.229], [-6.02, 3.476, -1.229], [-2.007, 3.476, -1.229], [-4.013, 6.951, -1.229], [-6.02, -3.476, -1.229], [-8.027, 0.0, -1.229], [-2.007, 10.427, -1.229], [-4.013, 0.0, 1.229], [-6.02, 3.476, 1.229], [-2.007, 3.476, 1.229], [-4.013, 6.951, 1.229], [-6.02, -3.476, 1.229], [-8.027, 0.0, 1.229], [0.0, 0.0, 1.229], [-2.007, 1.158, 2.048], [-4.013, 4.634, 2.048], [-8.027, -2.317, 2.048], [-2.007, 8.11, 2.048], [-4.013, -2.317, 2.048], [-6.02, 1.158, 2.048], [-8.027, 4.634, 2.048], [-2.007, 1.158, 4.506], [-4.013, 4.634, 4.506], [-8.027, -2.317, 4.506], [-2.007, 8.11, 4.506], [-4.013, -2.317, 4.506], [-6.02, 1.158, 4.506], [-8.027, 4.634, 4.506], [-8.027, -4.634, 5.325], [-2.007, 5.793, 5.325], [-6.02, -1.158, 5.325], [-8.027, 2.317, 5.325], [-2.007, -1.158, 5.325], [-4.013, 2.317, 5.325], [-6.02, 5.793, 5.325], [-4.037, 2.313, 7.778], [-8.048, 2.311, 7.785], [-6.04, -1.168, 7.789], [-2.015, 5.807, 7.791], [-8.014, -4.629, 7.791], [-1.976, -1.168, 7.795], [-6.024, 5.8, 7.806], [-4.007, -0.016, 8.565], [-2.026, 3.473, 8.569], [-6.046, 3.463, 8.602], [-8.035, 0.0, 8.632], [-8.017, -6.932, 8.644], [-6.022, -3.466, 8.652], [-4.01, 6.952, 8.663], [-3.999, 0.005, 11.019], [-2.054, 3.48, 11.022], [-6.08, 3.428, 11.06], [-8.041, -0.033, 11.101], [-9.999, 3.491, 11.121], [-6.034, -3.456, 11.128], [-3.979, 6.949, 11.152], [-3.983, -2.31, 11.995], [-4.149, 4.615, 11.995], [-8.002, 4.658, 12.014], [-1.967, 1.166, 12.008], [-6.03, 1.087, 12.028], [-8.122, -2.328, 12.036], [-1.934, 8.148, 12.064], [-3.926, 0.052, 13.841], [-2.467, 3.422, 13.878], [-5.949, 2.718, 14.325], [-3.49, 8.087, 14.421], [-8.701, 1.767, 14.448], [-7.53, 5.1, 14.458], [-4.399, -2.827, 14.489], [-1.001, 0.909, 14.467], [-4.773, 5.381, 14.538], [-7.321, -3.058, 14.555], [-1.294, 6.036, 14.563], [-6.767, -0.132, 14.561], [-3.708, 1.908, 16.085], [-9.059, 3.738, 16.555], [-1.036, 2.667, 16.532], [-2.123, -0.361, 16.494], [-5.024, -0.968, 16.708], [-2.955, 4.934, 16.731], [-1.913, 7.781, 16.725], [-5.97, 4.185, 16.743], [-4.86, 7.257, 16.767], [-6.875, 1.508, 16.75], [-5.963, -3.856, 16.8], [-7.956, -1.532, 16.86], [-3.269, 6.616, 19.006], [-5.273, 0.957, 18.852], [-7.393, -4.963, 18.892], [-1.308, 4.284, 18.989], [-3.28, -1.467, 18.912], [-7.373, 3.189, 18.961], [-6.279, 6.009, 18.957], [-8.32, 0.324, 18.993], [-2.333, 1.421, 18.832], [-4.291, 3.704, 18.946], [-6.3, -2.044, 18.994], [-2.324, 9.551, 18.874], [-4.579, -2.646, 21.14], [-8.656, 2.059, 21.267], [-2.666, 3.164, 21.198], [-4.543, 5.414, 21.194], [-6.584, -0.327, 21.134], [-0.553, 0.83, 21.164], [-7.565, -3.25, 21.211], [-3.625, 8.448, 21.183], [-5.679, 2.521, 21.233], [-7.69, 4.84, 21.205], [-1.67, 5.996, 21.202], [-3.615, 0.306, 21.13]]}, "structure_relaxed_in_r2scan": {"lattice_angstrom": [[-2.007, 10.427, 0.0], [-8.027, -6.951, 0.0], [-2.819, 0.093, 40.29]], "species": ["Ga", "Ga", "Ga", "Ga", "Ga", "Ga", "Ga", "Sc", "Ga", "Ga", "Sc", "Sc", "Ga", "Ga", "Ga", "Ga", "Sc", "Ga", "Sc", "Sc", "Ga", "Ga", "Ga", "Sc", "Sc", "Ge", "Ge", "Ge", "Ge", "Ge", "Ge", "Ge", "Ge", "Ge", "Ge", "Ge", "Ge", "Ge", "Ge", "Ge", "Ge", "Ge", "Ge", "Ge", "Ge", "Ge", "Ge", "Ge", "Ge", "Ge", "Ge", "Ge", "Ge", "Ge", "Ge", "Ge", "Ge", "Ge", "Ge", "Ge", "Ge", "Ge", "Ge", "Ge", "Ge", "Ge", "Ge", "Ge", "Ge", "Ge", "Ge", "Ge", "Ge", "Ge", "Ge", "Ge", "Ge", "Ge", "Ge", "Ge", "Ge", "Ge", "Ge", "Ge", "Ge", "Ge", "Ge", "Ge", "Ge", "Ge", "Ge", "Ge", "Ge", "Ge", "Ge", "Ge", "Ge", "Ge", "Ge", "Ge", "Ge", "Ge", "Ge", "Ge", "Ge", "Ge", "Ge", "Ge", "Ge", "Ge", "Ge", "Ge", "Ge", "Ge", "Ge", "Ge", "Ge", "Ge", "Ge", "Ge", "Ge", "Ge", "Ge", "Ge", "Ge", "Ge", "Ge", "Ge", "Ge", "Ge", "Ge", "Ge", "Ge", "Ge", "Ge", "Ge", "Ge", "Sc", "Sc", "Sc", "Sc", "Ga", "Ga", "Ga", "Ga", "Ga", "Sc", "Ga", "Ga", "Ga", "Sc", "Ga", "Ga", "Sc", "Sc", "Ga", "Ga", "Ga", "Ga", "Ga", "Ga", "Ga", "Ga", "Ga", "Ga", "Ga", "Ga", "Sc", "Sc", "Sc", "Ga", "Ga", "Ga", "Ga", "Ga", "Ga", "Ga", "Ga", "Ga", "Sc", "Sc", "Sc", "Ga", "Ga", "Ga"], "cartesian_positions_angstrom": [[-6.258, -4.494, -17.055], [-3.126, 4.282, -17.005], [-5.133, -1.424, -16.984], [-7.152, 0.784, -16.953], [-1.17, 1.76, -16.816], [-2.157, 7.094, -16.953], [-9.121, 3.182, -16.898], [-2.072, -1.024, -17.01], [-5.046, 6.566, -16.806], [-4.041, 1.232, -16.701], [-8.159, -2.131, -16.717], [-6.106, 3.709, -16.687], [-1.794, 3.362, -14.904], [-6.01, -2.878, -14.914], [-8.634, 0.032, -14.759], [-3.435, -2.032, -14.654], [-7.242, -5.415, -14.669], [-2.41, 9.024, -14.659], [-3.249, 5.843, -14.632], [-5.747, 0.046, -14.615], [-4.366, 2.821, -14.547], [-6.258, 5.637, -14.491], [-7.64, 2.487, -14.512], [-2.426, 0.587, -14.116], [-8.104, -2.274, -13.176], [-1.995, -1.261, -12.076], [-8.1, -4.765, -12.02], [-5.961, -1.135, -12.007], [-4.08, 2.276, -12.025], [-6.042, 5.738, -11.998], [-7.999, 2.342, -12.004], [-2.137, 5.837, -11.973], [-6.045, -3.511, -11.12], [-8.046, 0.01, -11.092], [-2.057, 3.44, -11.1], [-3.957, -0.033, -11.079], [-6.028, 3.456, -11.054], [-10.056, 3.384, -11.057], [-4.105, 6.942, -11.04], [-6.035, -3.473, -8.641], [-8.041, -0.004, -8.624], [-2.004, 3.46, -8.627], [-4.005, 0.004, -8.596], [-6.01, 3.471, -8.598], [-10.025, 3.474, -8.593], [-4.018, 6.957, -8.581], [-8.03, -2.321, -7.797], [-4.026, -2.319, -7.792], [-6.027, 1.15, -7.792], [-8.018, 4.64, -7.791], [-1.996, 1.155, -7.783], [-4.0, 4.627, -7.789], [-2.001, 8.11, -7.779], [-8.027, -2.317, -5.325], [-2.007, 8.11, -5.325], [-6.02, 1.158, -5.325], [-8.027, 4.634, -5.325], [-2.007, 1.158, -5.325], [-4.013, 4.634, -5.325], [-4.013, -2.317, -5.325], [-6.02, -1.158, -4.506], [-8.027, 2.317, -4.506], [-4.013, 2.317, -4.506], [-6.02, 5.793, -4.506], [-8.027, -4.634, -4.506], [-2.007, 5.793, -4.506], [-2.007, -1.158, -4.506], [-6.02, -1.158, -2.048], [-8.027, 2.317, -2.048], [-4.013, 2.317, -2.048], [-6.02, 5.793, -2.048], [-8.027, -4.634, -2.048], [-2.007, 5.793, -2.048], [-2.007, -1.158, -2.048], [-4.013, 0.0, -1.229], [-6.02, 3.476, -1.229], [-2.007, 3.476, -1.229], [-4.013, 6.951, -1.229], [-6.02, -3.476, -1.229], [-8.027, 0.0, -1.229], [-2.007, 10.427, -1.229], [-4.013, 0.0, 1.229], [-6.02, 3.476, 1.229], [-2.007, 3.476, 1.229], [-4.013, 6.951, 1.229], [-6.02, -3.476, 1.229], [-8.027, 0.0, 1.229], [0.0, 0.0, 1.229], [-2.007, 1.158, 2.048], [-4.013, 4.634, 2.048], [-8.027, -2.317, 2.048], [-2.007, 8.11, 2.048], [-4.013, -2.317, 2.048], [-6.02, 1.158, 2.048], [-8.027, 4.634, 2.048], [-2.007, 1.158, 4.506], [-4.013, 4.634, 4.506], [-8.027, -2.317, 4.506], [-2.007, 8.11, 4.506], [-4.013, -2.317, 4.506], [-6.02, 1.158, 4.506], [-8.027, 4.634, 4.506], [-8.027, -4.634, 5.325], [-2.007, 5.793, 5.325], [-6.02, -1.158, 5.325], [-8.027, 2.317, 5.325], [-2.007, -1.158, 5.325], [-4.013, 2.317, 5.325], [-6.02, 5.793, 5.325], [-4.042, 2.305, 7.779], [-8.054, 2.298, 7.783], [-6.041, -1.169, 7.786], [-2.015, 5.8, 7.794], [-8.024, -4.638, 7.793], [-1.978, -1.172, 7.8], [-6.027, 5.79, 7.807], [-4.006, -0.025, 8.558], [-2.034, 3.462, 8.561], [-6.053, 3.447, 8.592], [-8.032, -0.011, 8.635], [-8.015, -6.943, 8.647], [-6.023, -3.473, 8.628], [-4.01, 6.94, 8.655], [-4.002, -0.032, 11.011], [-2.078, 3.45, 11.008], [-6.102, 3.401, 11.056], [-8.038, -0.076, 11.099], [-10.009, 3.468, 11.124], [-6.055, -3.478, 11.099], [-3.998, 6.919, 11.152], [-4.002, -2.33, 11.98], [-4.164, 4.569, 12.007], [-8.009, 4.648, 12.024], [-1.981, 1.135, 11.995], [-6.014, 1.046, 12.015], [-8.145, -2.376, 12.02], [-1.922, 8.112, 12.047], [-3.912, 0.064, 13.872], [-2.447, 3.406, 13.865], [-5.91, 2.772, 14.262], [-3.49, 8.127, 14.408], [-8.725, 1.861, 14.414], [-7.535, 5.132, 14.469], [-4.381, -2.828, 14.494], [-1.026, 0.881, 14.45], [-4.758, 5.432, 14.531], [-7.322, -3.018, 14.544], [-1.292, 6.059, 14.566], [-6.785, -0.089, 14.503], [-3.689, 1.931, 16.081], [-9.073, 3.759, 16.593], [-1.041, 2.652, 16.51], [-2.156, -0.318, 16.487], [-5.056, -0.985, 16.681], [-2.903, 4.954, 16.699], [-1.909, 7.796, 16.684], [-5.964, 4.201, 16.709], [-4.81, 7.297, 16.777], [-6.859, 1.53, 16.699], [-6.022, -3.844, 16.806], [-7.948, -1.524, 16.866], [-3.241, 6.576, 18.986], [-5.262, 0.931, 18.816], [-7.389, -4.98, 18.921], [-1.325, 4.281, 18.967], [-3.32, -1.427, 18.902], [-7.39, 3.201, 18.956], [-6.255, 6.015, 18.917], [-8.323, 0.354, 18.946], [-2.325, 1.431, 18.822], [-4.258, 3.713, 18.897], [-6.268, -1.994, 18.997], [-2.308, 9.579, 18.878], [-4.566, -2.681, 21.131], [-8.62, 2.04, 21.268], [-2.662, 3.142, 21.188], [-4.535, 5.43, 21.171], [-6.607, -0.293, 21.128], [-0.574, 0.868, 21.161], [-7.561, -3.224, 21.186], [-3.63, 8.456, 21.125], [-5.637, 2.525, 21.148], [-7.65, 4.853, 21.19], [-1.657, 6.021, 21.183], [-3.584, 0.323, 21.124]]}}], "notes_on_the_results": {"notes": ["the search could add or remove atoms at the chemical potentials given, as if from a reservoir, and the interface energy includes what that gained; had the two crystals been their only source, with pure elements left over, the same cells would give 0.94 J/m², or less if those elements reacted in turn"]}, "run_times": ["structure search with the learned potential PET-MAD, 2 runs (184 to 185 atoms): 765 to 769 s each on 16 vCPUs (AMD EPYC).", "r²SCAN relaxation in our DFT code, 2 runs (184 to 185 atoms): 127 to 154 s each on 60 vCPUs (AMD EPYC, Intel Xeon).", "r²SCAN single point in our DFT code (184 atoms): 996 s on 60 vCPUs (Intel Xeon).", "r²SCAN single point in our DFT code (185 atoms): 251 s on 60 vCPUs (Intel Xeon)."]}